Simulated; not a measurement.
{"formula": "Ce2UTaN6", "space_group": "P2_1/c", "property": "electric field gradients and quadrupole couplings", "method": {"name": "r²SCAN", "program": "dft", "known_error": "In our tests on 74 crystals, none a known magnet or with a U, 83 quadrupole couplings lay typically 10% from the measured ones, but small ones can be far off, and in four salts with nearly degenerate d orbitals Fe's Mössbauer splittings were mostly 1.6 to 3 times too large."}, "notes": ["The gradients are for atoms at rest. Vzz is the tensor's principal value of largest size. A coupling is the size of eQVzz/h, for the isotope's tabulated quadrupole moment Q (Stone, IAEA, INDC(NDS)-0833, 2021). A site's number counts its element's sites in the structure's order.", "Spin–orbit coupling is left out, which can move the gradients at and beside Ce, U and Ta. In our tests it moved some heavy elements' by next to nothing, and Bi's in Bi₂Se₃ by over half.", "The gradients are those of the magnetic state, whose order, uneven filling of the orbitals or slight distortion can give a site a gradient or an asymmetry that the structure's symmetry forbids. Where it makes a site's atoms differ, the largest is given. An NQR line leaves out the hyperfine field of that order, which would split it.", "The remaining notes are on the crystal's structure and ground state.", "r²SCAN leaves the 4f electron of trivalent Ce at the Fermi level, which can make an insulator a metal. A partly filled 4f shell has several states in r²SCAN, and a calculation can end in one that is up to 0.1 eV per atom above the lowest.", "In our tests against measurement, r²SCAN bound U₂N₃ too strongly, by 0.12 to 0.15 eV per atom, though it had UN's formation energy right.", "DFT can miss strong correlation in the 5f bands of uranium, so the real states at the Fermi level may be quite different.", "r²SCAN can give a metal moments that are too large, or that the real one lacks, and can choose the wrong order."], "caution": "Some of these results are doubtful; see the notes after them.", "structure": {"cell": {"a": 5.741, "b": 5.81, "c": 9.984, "beta": 124.95}, "sites": [["Ce", "4e", 0.2589, 0.0433, 0.7497], ["U", "2a", 0, 0, 0], ["Ta", "2d", 0.5, 0, 0.5], ["N", "4e", 0.1495, 0.0311, 0.2562], ["N", "4e", 0.2668, 0.698, 0.0571], ["N", "4e", 0.3561, 0.2024, 0.0544]], "relaxed_in": "r²SCAN", "starting_structure": "a calculated one from the Alexandria database"}, "values": {"sites": {"Ce": {"Vzz_1e21_V_per_m2": null}, "U": {"Vzz_1e21_V_per_m2": null}, "Ta": {"Vzz_1e21_V_per_m2": 10.5, "asymmetry": 0.99, "isotope": "181Ta", "quadrupole_coupling_size_MHz": 808, "highest_NQR_line_MHz": 155}, "N1": {"Vzz_1e21_V_per_m2": 1.37, "asymmetry": 0.83, "Vzz_axis": "along b", "isotope": "14N", "quadrupole_coupling_size_MHz": 0.676, "highest_NQR_line_MHz": 0.647}, "N2": {"Vzz_1e21_V_per_m2": 2.02, "asymmetry": 0.79, "Vzz_axis": "at 89° to its shortest bond (to Ta)", "isotope": "14N", "quadrupole_coupling_size_MHz": 0.998, "highest_NQR_line_MHz": 0.946}, "N3": {"Vzz_1e21_V_per_m2": 1.88, "asymmetry": 0.55, "Vzz_axis": "at 86° to its shortest bond (to Ta)", "isotope": "14N", "quadrupole_coupling_size_MHz": 0.928, "highest_NQR_line_MHz": 0.824}}}, "ground_state": {"method": "r²SCAN", "program": "dft", "energy_above_hull_meV_per_atom": 35, "magnetic_order": "ferromagnetic"}, "notes_on_the_results": {"notes": ["In 10²¹ V/m², Vzz comes out as −14.1 (asymmetry 0.23) at Ce and +14.6 (asymmetry 0.58) at U. That isn't given as a value, since the f shell may be partly filled, and this calculation can't be relied on for which of its orbitals are filled.", "By Löwdin's projections, N1's p orbital along the axis of Vzz holds 1.34 electrons, and the two across it 1.36 each on average; N2's p orbital along the axis of Vzz holds 1.32 electrons, and the two across it 1.37 each on average; N3's p orbital along the axis of Vzz holds 1.32 electrons, and the two across it 1.36 each on average. These counts move charge from anions to cations, so they compare only between sites with like neighbours, and to about 0.03 electron. In our tests an imbalance of under 0.2 electron followed the gradient poorly.", "At Ta, a coarser mesh of k-points may change the gradient by up to a quarter, or by 0.04 × 10²¹ V/m² where it is small.", "Where the asymmetry is near 1, Vzz's sign and axis say little."]}, "run_times": {"this_property": ["r²SCAN single point with electric field gradients, 2 runs (20 atoms, spin-polarised): 2.1 min (350 k-points) and 8.4 min (672 k-points) on 16 vCPUs (Intel Xeon).", "r²SCAN single point (20 atoms, 336 k-points, spin-polarised): 4.2 min on 16 vCPUs (Intel Xeon).", "Together these used 3.9 vCPU-hours."]}}